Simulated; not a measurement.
{"formula": "Pd2Pt3Ag", "space_group": "P4/mmm", "property": "electric field gradients and quadrupole couplings", "method": {"name": "r²SCAN", "program": "our DFT code", "known_error": "These runs use our DFT code's usual PAW data, as the ground state did."}, "notes": ["The gradients are for atoms at rest. Vzz is the tensor's principal value of largest size. A coupling is the size of eQVzz/h, for the isotope's tabulated quadrupole moment Q (Stone, IAEA, INDC(NDS)-0833, 2021). A site's number counts its element's sites in the structure's order.", "Spin–orbit coupling is left out, which can move the gradients at and beside Pt. In our tests it moved some heavy elements' by next to nothing, and Bi's in Bi₂Se₃ by over half.", "The gradients are those of the magnetic state, whose order, uneven filling of the orbitals or slight distortion can give a site a gradient or an asymmetry that the structure's symmetry forbids. Where it makes a site's atoms differ, the largest is given. An NQR line leaves out the hyperfine field of that order, which would split it.", "The remaining notes are on the crystal's structure and ground state.", "The magnetic orders were compared without spin–orbit coupling, which is strong on Pt, and can change which is lowest."], "caution": "Some of these results are doubtful; see the notes after them.", "values": {"sites": {"Pd": {"Vzz_1e21_V_per_m2": 1.68, "asymmetry": 0.0, "isotope": "105Pd", "quadrupole_coupling_size_MHz": 26.8, "highest_NQR_line_MHz": 8.05}, "Pt1": {"Vzz_1e21_V_per_m2": -1.39, "asymmetry": 0.0, "Vzz_axis": "along c"}, "Pt2": {"Vzz_1e21_V_per_m2": -1.95, "asymmetry": 0.0, "Vzz_axis": "along c"}, "Ag": {"Vzz_1e21_V_per_m2": -2.72, "asymmetry": 0.0}}}, "structure": {"cell": {"a": 2.768, "c": 12.099}, "sites": [["Pd", "2g", 0, 0, 0.1626], ["Pt", "1c", 0.5, 0.5, 0], ["Pt", "2h", 0.5, 0.5, 0.3249], ["Ag", "1b", 0, 0, 0.5]], "relaxed_in": "r²SCAN", "starting_structure": "a calculated one from the Alexandria database"}, "ground_state": {"method": "r²SCAN", "program": "our DFT code", "energy_above_hull_meV_per_atom": 38, "magnetic_order": "ferromagnetic", "kind_of_order_is_decided_in_this_method": false}, "notes_on_the_results": {"notes": ["By Löwdin's projections in our DFT code, Pt1's d orbitals hold 8.94 electrons, and dxy + dx²−y² − (dxz + dyz)/2 − dz² is −0.06, with z along the axis of Vzz; Pt2's d orbitals hold 9.06 electrons, and dxy + dx²−y² − (dxz + dyz)/2 − dz² is −0.13, with z along the axis of Vzz. These counts move charge from anions to cations, so they compare only between sites with like neighbours, and to about 0.03 electron. A positive imbalance makes Vzz more positive, but uneven p orbitals, which aren't counted, often outweigh it.", "The gradient at Pd, Pt1 and Pt2 is what is left of large parts that cancel. In our repeats of gradients over 0.3 × 10²¹ V/m² that passed our other checks, our DFT code's and VASP's sizes differed by over a quarter at 3 of 36 sites of Pd.", "At Pd and Ag, a coarser mesh of k-points may change the gradient by up to a quarter, or by 0.04 × 10²¹ V/m² where it is small.", "We haven't compared a gradient at Pt1 and Pt2 with measurement, so the known error doesn't cover it.", "The remaining notes are on the crystal's structure and ground state.", "The magnetic order is undecided, since the lowest states are too close to rank with confidence. DFT often gives a metal weak moments that the real one lacks, so this one's may not be real.", "Spin–orbit coupling takes the ground state's density of states at the Fermi level from 1.13 to 1.39 per eV per atom. So large a change may come from a sharp peak, and is then unreliable.", "Spin–orbit coupling takes the ground state's largest spin moment from 0.42 to 0.21 μB."]}, "run_times": {"this_property": ["Our DFT code, r²SCAN single point with electric field gradients (6 atoms, 4,410 k-points, spin-polarised): 38 s on 16 vCPUs (Intel Xeon).", "Our DFT code, r²SCAN single point with electric field gradients on a coarser k-mesh as a check (6 atoms, 2,048 k-points, spin-polarised): 2.7 min on 4 vCPUs (Intel Xeon).", "Our DFT code, r²SCAN single point (6 atoms, 900 k-points, spin-polarised): 41 s on 4 vCPUs (AMD EPYC).", "Together these used 24 vCPU-minutes."]}}